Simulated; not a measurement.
{"film": "amorphous In–Ga oxide (In:Ga = 2:1)", "defect": "an oxygen vacancy", "method": "Plane-wave PAW DFT in VASP 6.6.1, with the potentials In_d, Ga_d_GW, Zn, O and H, at 450 eV, in a periodic amorphous cell of about 72 metal atoms, made self-consistent at the one k-point (¼, ¼, ¼). Each run begins with a rough one in PBEsol, which in a charged cell gives a BRMIX warning, as it starts from neutral atoms. Every run is a single point at a structure that r²SCAN relaxed in our DFT code, in a cell that a learned potential had quenched. A defect's structure is a minimum from a search about one site. It needn't be the lowest there, nor its charge the stable one. The cell has one defect for about 100 O, and a uniform background cancels any charge. Its O are matched to the perfect film's by the least movement, which also names any vacant site, and a distance from the defect is from the nearest of that site and its H. r²SCAN and LAK are meta-GGAs, and HSE06 is a screened hybrid. A shift is a core electron's binding energy, as XPS sees it, less its element's mean in the perfect cell. An initial-state shift has no hole, and is that of the depth of r²SCAN's 1s level, for the metals too. A shift with the hole comes from the cost in total energy of taking an electron from one atom's O 1s, In 3d, Ga 2p or Zn 2p shell and out of the cell, while the valence electrons relax, without spin, and the atoms and the other core electrons are held. That cost less the 1s level's depth is set against its mean over eight O, or two atoms of that metal, drawn at random from the perfect cell, and the difference is added to the initial-state shift. A defect's cell is aligned with the perfect one on the levels of the half of the atoms that lie furthest from the defect. The atoms described are any hydroxyl's O, the nearest metal to any H on metal and, where electrons are trapped, the nearby metal or pair of metals whose spheres gain most s electrons in r²SCAN. Beside an H, those must also match the metals that hold the electrons in our DFT code. If that leaves no O or no metal, the most changed one is added, which is that within 4 Å whose 1s level the defect moves most, up or down. In, Ga and Zn count as bonded to O within 2.65, 2.35 and 2.5 Å, and to H within 2.45, 2.2 and 2.25, and H to O within 1.3.", "film's_making": "The film is modelled by 8 cubic, periodic and stoichiometric cells of 180 atoms, with no surface and no hydrogen of their own. A learned potential cooled each from a melt, at 10 K/ps from 1,900 to 700 K, at no pressure. r²SCAN relaxed the cells to zero pressure, though a cube keeps a shear stress of about 1 GPa, and aged them: it put a vacancy (neutral, and +2) or a proton at each O, or a hydride beside each metal atom, relaxed, undid that and relaxed again, and kept any form that was over 0.04 eV lower with no O–O or metal–metal bond. A wider search can still find lower ones. A sputtered or ALD film isn't made so, and its structure may differ.", "known_errors": "An initial-state shift can have the wrong sign beside a defect: in our first 450 or so defects, r²SCAN's hole added 0.4 to 1.0 eV at a hydroxyl, and took 0.3 to 1.0 eV from a metal with trapped electrons, 0.2 ± 0.1 from a hydride's metal and 0.1 ± 0.2 from an O beside a vacancy. Beside a charged defect that was alone, with no free carriers, the shifts would be roughly 0.2 eV higher for each positive charge and lower for each negative one, which can be 100% of them, and that isn't added. The few drawn atoms leave the zero of the shifts with a hole unsure by about 0.04 eV, or 8% of a shift of 0.5 eV. In five defects' cells, a cutoff of 600 eV or four k-points moved r²SCAN's shifts by at most 0.01 eV, or 2% of their mean size. Between gases, such shifts were within about 5% of those of PySCF with all electrons, though each metal had only two or three gases. No larger cell was tried, and no second code has repeated a film.", "lab_check": "Against hydroxyls' measured O 1s shifts in eight crystalline hydroxides and oxyhydroxides, r²SCAN's were 14% (0.16 eV) off on average, mostly too small, which passes our bar of 25%. LAK's and HSE06's were 12% off. In amorphous InGaZnO₄, ZnGa₂O₄ and ZnAl₂O₄, seven separations of O 1s from a metal's line, less the same in that metal's own oxide, were 92% (0.23 eV) off in r²SCAN, which misses that bar, though the sources themselves scatter by 0.1 to 0.3 eV. The shifts of metal–metal bonds in GaSe and InSe had the right sign and were 33% too small, but are too few for a test. No shift at a vacancy or a hydride was checked.", "series": "XPS shifts: oxygen vacancies in amorphous In–Ga oxide (In:Ga = 2:1)", "cell": {"name": "cell 3, site 124", "atoms_with_no_defect": "In48 Ga24 O108", "side_Å": 13.19, "film's_density_g/cm³": 6.44}, "charge": "+2", "metals_about_the_vacant_site_in_the_perfect_film": "In2Ga", "atoms_within_4_Å_of_the_defect_or_described_below,_by_their_numbers_in_this_cell,_xyz_in_Å": "the vacant site: 0.00 0.00 0.00; Ga 49: 0.33 -0.75 1.81; In 29: -1.18 1.64 0.00; O 164: -0.41 0.96 1.87; O 162: 0.81 2.04 -0.64; In 24: 2.42 0.67 -0.18; O 100: 0.68 -2.38 0.90; O 172: -0.82 -2.05 -1.45; O 111: 2.19 -0.17 1.64; O 88: -2.28 0.88 -1.62; O 106: -1.54 -1.55 2.02; O 77: 2.82 -1.17 -1.15; In 3: -1.59 -0.71 -2.89; In 11: -1.39 -3.07 0.40; O 136: -3.06 1.32 1.26; Ga 51: 2.41 -2.67 -0.10; In 38: 0.82 2.06 -2.85; O 159: 0.13 0.32 -3.64; O 167: 0.63 -1.37 3.56; O 147: 2.84 1.43 -2.22; In 34: -3.45 -0.78 1.59", "atoms": [{"line": "O 1s of atom 167", "is": "the most changed O within 4 Å", "neighbours_(and_how_many_O_each_metal_has)": "Ga at 1.88 Å (5 O), In at 2.03 Å (4 O), In at 2.28 Å (6 O), In at 2.31 Å (6 O)", "from_the_defect_Å": 3.87, "in_the_perfect_film": "Ga at 2.00 Å (6 O), In at 2.09 Å (6 O), In at 2.14 Å (6 O), In at 2.24 Å (6 O)", "moved_from_there_Å": 0.24, "initial-state_shift_in_r²SCAN_eV": 0.41, "of_which_the_change_from_the_perfect_film_eV": 0.89, "shift_with_the_hole_eV": {"r²SCAN": 0.55, "LAK": 0.55, "HSE06": 0.58}}, {"line": "Ga 2p of atom 49", "is": "the most changed metal within 4 Å", "neighbours": "O at 1.86, 1.88, 1.91, 1.96 and 2.04 Å; nearest metal In at 2.99 Å", "from_the_defect_Å": 1.99, "in_the_perfect_film": "O at 1.90, 1.97, 2.00, 2.00, 2.03 and 2.03 Å; nearest metal In at 2.87 Å", "moved_from_there_Å": 0.08, "initial-state_shift_in_r²SCAN_eV": -0.02, "of_which_the_change_from_the_perfect_film_eV": 0.69, "shift_with_the_hole_eV": {"r²SCAN": -0.02, "LAK": -0.03, "HSE06": 0.01}}], "other_atoms_within_4_Å": {"columns": "the atom (and its neighbours), its distance from the defect in Å, its initial-state shift in r²SCAN, and the change in that from the perfect film, in eV", "rows": ["In 29 (5 O) 2.02 0.31 0.19", "O 164 (In2Ga) 2.14 0.20 0.89", "O 162 (In4) 2.29 0.60 0.66", "In 24 (5 O, was 6 O) 2.52 0.22 0.40", "O 100 (In2Ga2) 2.63 0.23 0.47", "O 172 (In3) 2.64 -0.59 0.03", "O 111 (In2Ga, was In3Ga) 2.75 -0.16 0.58", "O 88 (In2Ga) 2.94 0.60 0.16", "O 106 (In3Ga) 2.97 0.04 0.08", "O 77 (In3Ga) 3.26 0.37 0.23", "In 3 (6 O) 3.37 -0.38 -0.15", "In 11 (6 O) 3.39 -0.16 0.13", "O 136 (In4) 3.56 0.35 -0.12", "Ga 51 (5 O) 3.60 0.15 0.11", "In 38 (5 O) 3.61 0.03 0.02", "O 159 (In3) 3.65 -0.41 -0.04", "O 147 (In3Ga) 3.87 0.55 0.07", "In 34 (5 O) 3.88 0.39 0.06"]}, "initial-state_shifts_in_r²SCAN_of_the_cell's_107_O": {"mean_change_from_the_perfect_film_of_the_12_within_4_Å_eV": 0.33, "greatest_eV": {"here": 1.17, "at_the_same_sites_in_the_perfect_film": 1.18}, "number_over_+0.8_eV": {"here": 4, "at_the_same_sites_in_the_perfect_film": 4}}, "rough_addition_to_the_shifts_beside_the_defect_if_it_were_alone,_with_no_background_or_free_carriers,_as_a_point_charge_in_the_film's_calculated_static_permittivity_eV": 0.34, "mean_seconds_for_one_hole_on_16_vCPUs,_with_the_last_two_starting_from_r²SCAN's_orbitals": {"the start in PBEsol": 303, "r²SCAN": 476, "LAK": 582, "HSE06": 2846}, "run_times": ["r²SCAN ground state, with core levels and field gradients, in VASP, 2 runs (179 to 180 atoms): 820 to 1,109 s each on 16 vCPUs (AMD EPYC).", "single points with a core hole in r²SCAN, then LAK, then HSE06, in VASP, 2 runs (179 atoms): 3,227 to 5,192 s each on 16 vCPUs (AMD EPYC, Intel Xeon).", "LAK ground state, with core levels and field gradients, in VASP (179 atoms): 777 s on 16 vCPUs (Intel Xeon).", "HSE06 ground state, with core levels and field gradients, in VASP (179 atoms): 2,226 s on 16 vCPUs (AMD EPYC)."]}